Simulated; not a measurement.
{"formula": "C8H12S2", "space_group": "Cmce", "property": "orbital make-up of the electronic states", "method": {"name": "r²SCAN+rVV10, with Löwdin's projections of the states", "program": "our DFT code", "known_error": "In our tests on 61 crystals, our DFT code and VASP agreed within 0.05 eV on a centre and 1 point on a share nine times in ten, but another choice of orbitals often changes a share by 10 to 60% of itself, and typically moves a centre by 0.1 eV, or by 0.3 for an early metal's d and 0.7 for a metal's p."}, "notes": ["Our DFT code projects the states on free atoms' orbitals, made orthogonal by Löwdin's method, and our own script averages over energy, so counts and shares are approximate.", "A shell's centre is the mean energy of the middle 80% of its filled states, over all its element's atoms, and its marks are the means around their 10% and 90% points. Its count includes its share of the bonds, so a formally empty shell has one too.", "Energies are from the valence-band top, and states are counted down to −12 eV, or −17 for C 2p and S 3p. A shell may have gaps between its marks, so its centre is a mean and needn't be a level. Weight in a distant band can pull a mark far out, and the centre too.", "The shares of the highest filled and the lowest empty state are means over any states that are degenerate with them. Those within 0.3 eV can differ, since a flatter band nearby can outweigh that state.", "The rest of the states lies in shells that aren't named, such as most elements' outer s, or in no orbital, as between the atoms.", "The remaining notes are on the crystal's structure and ground state.", "In a crystal of molecules, the gap in r²SCAN+rVV10 was typically 35 to 45% narrower than by G₀W₀ in our tests."], "structure": {"cell": {"a": 13.406, "b": 7.301, "c": 8.111}, "sites": [["C", "16g", 0.0499, 0.2437, 0.0525], ["C", "16g", 0.117, 0.114, 0.1398], ["H", "16g", 0.0769, 0.0107, 0.211], ["H", "16g", 0.0882, 0.1514, 0.4818], ["H", "16g", 0.1663, 0.1889, 0.2238], ["S", "8d", 0.2036, 0, 0]], "relaxed_in": "r²SCAN+rVV10", "starting_structure": "a measured one from the Crystallography Open Database"}, "values": {"filled_shells": {"C 2p": {"electrons_per_atom": 3.2, "centre_eV": null, "lower_mark_eV": null, "upper_mark_eV": -2.0}, "H 1s": {"electrons_per_atom": 0.7, "centre_eV": -5.94, "lower_mark_eV": -9.4, "upper_mark_eV": -3.0}, "S 3p": {"electrons_per_atom": 4.2, "centre_eV": -2.71, "lower_mark_eV": -7.8, "upper_mark_eV": -0.5}}, "shares_within_0.3_eV_of_the_valence_band_top_percent": {"S 3p": 77, "C 2p": 17, "H 1s": 4, "the rest": 2}, "shares_within_0.3_eV_of_the_conduction_band_bottom_percent": {"C 2p": 70, "S 3p": 13, "H 1s": 5, "the rest": 12}, "shares_of_the_highest_filled_state_percent": {"S 3p": 76, "C 2p": 19, "H 1s": 4, "the rest": 1}, "shares_of_the_lowest_empty_state_percent": {"C 2p": 71, "S 3p": 11, "H 1s": 7, "the rest": 12}}, "ground_state": {"method": "r²SCAN+rVV10", "program": "our DFT code", "energy_above_hull_meV_per_atom": 143, "magnetic_order": "none"}, "notes_on_the_results": {"notes": ["Part of C 2p lies far down, among the s bands, which pull its lower mark down to −11.2 eV, and can pull its centre too, which comes out at −5.82 eV, so neither is given as a value.", "The remaining notes are on the crystal's structure and ground state.", "Its volume ends 8% smaller than in the measured structure from which it began. The calculation leaves out thermal and zero-point expansion."]}, "run_times": {"this_property": ["Our DFT code, r²SCAN+rVV10 single point with density of states (44 atoms, 48 k-points, 567-point k-mesh for the density of states): 29 s on 16 vCPUs (AMD EPYC)."]}}